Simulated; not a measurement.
{"formula": "Ba2TeBr2F", "space_group": "Ibam", "property": "plasma frequency and Fermi velocity", "method": {"name": "r²SCAN+rVV10", "program": "The DFT code and BoltzTraP2 26.3.1", "known_error": "In our tests on 28 metals, its plasma frequencies missed the measured ones by 13% in the median and were mostly too high, most of all in the magnets Fe and FeSn, at 1.7 and 2.6 times the measured."}, "notes": ["BoltzTraP2 interpolated the bands from 13202 irreducible k-points. The sums over the Fermi surface are at 300 K, without spin–orbit coupling. The plasma frequency is Drude's, unscreened. All electrons are taken to have one mean free path λ, which isn't calculated. Correlations that make electrons heavier are left out.", "These are the figures of the magnetic order that is given, and can change much with that order.", "The remaining notes are on the crystal's structure and ground state.", "Without a U, r²SCAN+rVV10 can turn an insulating oxide or halide with moments into a metal.", "r²SCAN+rVV10 can give a metal moments that are too large, or that the real one lacks, and can choose the wrong order."], "caution": "Some of these results are doubtful; see the notes after them.", "structure": {"cell": {"a": 8.772, "b": 14.473, "c": 6.155}, "sites": [["Ba", "8j", 0.1789, 0.394, 0], ["Te", "4a", 0, 0, 0.25], ["Br", "8j", 0.1642, 0.6881, 0], ["F", "4b", 0.5, 0, 0.25]], "relaxed_in": "r²SCAN+rVV10", "starting_structure": "a calculated one from the Alexandria database"}, "values": {"plasma_frequency_eV": 2.72, "rms_fermi_velocity_1e5_m_per_s": 7.52, "resistivity_times_mean_free_path_1e-16_ohm_m2": 82.4, "lowest_plasma_frequency_eV": 0.07, "highest_plasma_frequency_eV": 4.7, "resistivity_times_mean_free_path_along_best_axis_1e-16_ohm_m2": 27.7, "resistivity_times_mean_free_path_along_worst_axis_1e-16_ohm_m2": null, "spin_polarisation_of_current_percent": -6}, "ground_state": {"method": "r²SCAN+rVV10", "program": "dft", "energy_above_hull_meV_per_atom": 64, "magnetic_order": "ferromagnetic", "kind_of_order_is_decided_in_this_method": false}, "notes_on_the_results": {"notes": ["The plasma frequency is 4.70 eV along c, 0.10 along a and 0.07 along b, with a root mean square of 2.72.", "The resistivity times λ is 27.7 × 10⁻¹⁶ Ω m² along c, 6400 along a and 11000 along b, with a harmonic mean of 82.4. A product of over 999 isn't given as a value, since it is only rough, and the k-mesh's noise can make it far too low.", "The mean plasma frequency is 1.86 eV for the majority spin and 1.97 eV for the minority spin, which add in squares. In these sums the two spins have 0.02 and 0.14 states per eV and atom, with root-mean-square velocities of 14.0 and 5.88 × 10⁵ m/s. With one relaxation time, the current's spin polarisation is 6%, in favour of the minority spin.", "These figures aren't quite converged: between the two densest k-meshes that were used, the lowest, the middle and the highest plasma frequency differ by 0.00, 0.00 and 0.18 eV, and their root mean square by 4%.", "A plasma frequency under 0.2 eV may be mostly the k-mesh's noise.", "Its free electrons move almost only along one direction. Such a metal often opens a gap by a Peierls distortion, which needs a larger cell or less symmetry than the relaxation allows.", "The remaining notes are on the crystal's structure and ground state.", "The magnetic order is undecided, since no order with opposed spins was tried."]}, "run_times": {"this_property": ["r²SCAN+rVV10 single point with band energies, 31 runs (12 atoms, 240 k-points, spin-polarised): from 23 s (bands at 102 k-points) to 5.1 min (bands at 943 k-points) on 16 vCPUs, summing to 61 min.", "BoltzTraP2, band interpolation and Boltzmann transport, 5 runs (12 atoms, 4 bands): from 3 s (42 irreducible k-points) to 15 s (1,737 irreducible k-points) on 4 vCPUs (Intel Xeon), summing to 32 s.", "BoltzTraP2, band interpolation and Boltzmann transport, 2 runs (12 atoms, 4 bands): 56 s (4,405 irreducible k-points) and 11 min (13,202 irreducible k-points) on 32 vCPUs.", "Together these used 22 vCPU-hours."]}}